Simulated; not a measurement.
{"material": "amorphous LaAlO₃", "defect": "Ga in place of La", "method": "These results are calculated by density functional theory, in the hybrid HSE06 unless a key names another functional. The film is modelled by 6 periodic cells, with no surface, which were chosen from 8 for a low energy and a wide gap. First the learned potential PET-MAD-S 1.6 quenched them from the melt at about 60 K/ps, with springs to keep hot anions from pairing. r²SCAN then aged each by keeping whichever of over 100 local disturbances lowered it, and r²SCAN+rVV10 relaxed it to zero stress. Plain r²SCAN then relaxed its atoms once more. Each site is a random La atom of a cell. The film only relaxes about the defect, and isn't melted or annealed with it, so an impurity that was there during growth may be bonded otherwise. Our plane-wave PAW DFT code relaxed each charge at fixed volume and spin, first in r²SCAN (500 eV) from distorted starts and from the neighbouring charges' structures, and then in HSE06 (450 eV) from the best of those, at the k-point (¼, ¼, ¼), with Γ too for the band edges. Spin–orbit coupling and zero-point motion are left out. Charged cells have Kumagai and Oba's correction, and vertical levels that of Gake et al., both in our own code, with the film's dielectric constants from perturbation theory in r²SCAN, at Γ in one to three of its cells.", "known_error": "In our tests, mostly on vacancies, H and main-group guests in oxides and nitrides, a site's thermodynamic level in HSE06 moved by 0.05 eV in VASP at the same structures (root mean square), by 0.2 in a cell four times as large, and by 0.2 with 60% more starts, which moved a mean of six sites by 0.1. Most hardly moved, and a few by 1 eV or more. Those starts moved HSE06's vertical levels by 0.4 eV, and formation energies in both HSE06 and r²SCAN by 0.2, apart from two sites in Si₃N₄. Where we compared them, HSE06's gaps of such cells lay from about 1.5 eV under measured ones (SiO₂ and AlN) to about 1 over (Nb₂O₅), so whether a level near an edge is in a real film's gap isn't settled.", "check_against_measurements": "In HSE06, eleven vertical levels in amorphous oxides were 0.9 eV from measured absorption, photoemission and detrapping energies (root mean square), which misses our bar of 0.6, though an absorption also has the attraction that these leave out. The error in a change was 1.2 eV, against 2.1 for predicting none. HSE06's thermodynamic levels in two silicate glasses failed against redox potentials in melts: under 80% of pairs were in order, and changes were worse than predicting none. A melt compensates each charge and these cells don't, and the errors follow the defect's charge, by about 1 eV for each unit.", "definitions": "A level is the Fermi level at which two relaxed charges are equal in energy, whatever barrier lies between them. A vertical level keeps the atoms of its first charge, and has no attraction between electron and hole. Each method's edges are its own highest filled and lowest empty levels of the same cell with nothing added. They can be tail states, and they and the film's own traps can lie on the miscoordinated atoms that a fast quench leaves. U is the level at which a charge gains an electron less that at which it loses one. It is given only at sites where every carrier is on or beside the defect, and the spin on the Ga changes in both steps with no bond between anions made or broken, so its mean needn't be the difference of the mean levels. A carrier counts as spread if under about half of it lies in a sphere of 15 atoms' volume. So small a cell can't hold a shallow, hydrogen-like state. A state with no unpaired electron is spin-restricted. Each method has its own state of each charge, which is the lowest that it found, except that one with a spread carrier has to be 0.7 eV lower to count, and one with a carrier trapped elsewhere 0.5 eV. Charges that weren't tried can be lower, as the film itself can trap further carriers. A bond is any contact within 0.45 Å of the covalent radii's sum that no third atom bridges at over 80°. Formation energies have the Fermi level at the method's own valence edge, and exchange atoms with α-Ga and double hcp La. They leave out what the glass itself gained, where undoing the defect shows a gain. If the Ga held all the change, its formal valence would be the charge plus 3. An atom's spin or share is that in its Voronoi cell.", "charges_tried": ["+1", "0", "−1", "−2"], "site": "6 of 6", "place_angstrom": [1.14, 11.13, 10.22], "bonds_of_the_La_that_was_there_in_r2scan": "O at 2.29, O at 2.33, O at 2.36, O at 2.37, O at 2.58, O at 2.62 Å", "the_host_cells_atoms_by_number_of_bonds_in_r2scan": {"Al": {"4": 16, "5": 5}, "La": {"6": 9, "7": 7, "8": 5}, "O": {"3": 21, "4": 41, "5": 1}}, "structure_before_relaxing_made_from_the_r2scan_host": {"lattice_angstrom": [[11.279, -0.109, -0.594], [-0.114, 11.239, 0.121], [-0.589, 0.108, 11.997]], "positions_angstrom": {"Al1": [9.94, 8.57, 10.46], "Al2": [1.31, 3.86, 5.98], "Al3": [10.45, 3.43, 3.3], "Al4": [5.85, 9.24, 1.19], "Al5": [0.14, 8.69, 5.21], "Al6": [9.59, 3.07, 6.33], "Al7": [3.1, 6.09, 8.29], "Al8": [7.46, 5.96, 12.18], "Al9": [9.51, 1.26, 1.74], "Al10": [6.97, 2.63, 9.95], "Al11": [7.73, 1.95, 4.01], "Al12": [1.02, 6.56, 10.64], "Al13": [4.09, 8.03, -1.28], "Al14": [3.2, 5.83, 5.51], "Al15": [5.57, 4.39, 4.13], "Al16": [6.9, 6.48, 2.33], "Al17": [8.65, 10.23, 0.07], "Al18": [3.39, 0.26, 1.31], "Al19": [0.38, 6.06, 7.49], "Al20": [2.9, 1.43, 7.67], "Al21": [5.07, 5.32, 10.15], "La22": [3.29, 6.24, 1.86], "La23": [3.0, 9.24, 7.44], "La24": [2.47, 3.36, 10.62], "La25": [6.49, 8.39, 9.4], "La26": [5.67, 3.47, 7.23], "La27": [9.36, 8.52, 7.25], "La28": [5.06, 0.09, 10.19], "La29": [9.08, 5.77, 5.07], "La30": [-0.38, 6.76, 2.0], "La31": [3.41, 9.26, 3.7], "La32": [6.19, -0.03, 6.46], "La33": [8.96, 0.56, 8.91], "La34": [5.91, 2.95, 1.12], "La35": [8.55, 9.72, 3.63], "La36": [10.47, 3.39, 11.4], "La37": [0.28, 0.66, 5.88], "La38": [0.44, 10.24, 2.09], "La39": [2.35, 2.95, 2.93], "La40": [5.87, 7.34, 5.69], "La41": [8.49, 5.42, 9.06], "O42": [10.05, 6.24, 7.57], "O43": [7.8, 10.11, 7.71], "O44": [4.28, 4.52, 11.52], "O45": [10.02, 9.05, 0.05], "O46": [1.57, 4.68, 1.62], "O47": [5.45, 8.87, -0.49], "O48": [0.56, 2.77, 4.67], "O49": [4.42, 1.54, 6.82], "O50": [6.34, 4.17, 9.41], "O51": [10.55, 2.68, 1.72], "O52": [10.29, 0.15, 2.89], "O53": [5.69, 7.78, 2.22], "O54": [6.78, 5.72, 3.92], "O55": [6.08, 1.93, 11.24], "O56": [4.24, 6.98, 9.54], "O57": [7.68, 0.33, 4.65], "O58": [6.68, 1.51, 8.58], "O59": [2.32, 4.55, 4.65], "O60": [10.34, 9.75, 5.46], "O61": [2.46, 0.36, 2.83], "O62": [4.8, 9.48, 5.58], "O63": [2.11, 10.65, 0.44], "O64": [2.74, 9.44, 9.84], "O65": [7.03, 6.85, 7.61], "O66": [8.15, 7.94, 5.11], "O67": [3.2, 1.43, 9.42], "O68": [1.76, 11.21, 7.68], "O69": [3.74, 1.91, 0.81], "O70": [6.9, 5.05, 1.28], "O71": [7.93, 1.84, 2.27], "O72": [5.0, 10.03, 8.38], "O73": [-0.17, 7.5, 11.46], "O74": [1.76, 8.05, 2.31], "O75": [3.71, 7.02, 6.89], "O76": [9.73, 0.44, 0.22], "O77": [6.35, 2.88, 4.53], "O78": [10.95, 4.28, 6.1], "O79": [9.6, 5.23, -0.3], "O80": [10.29, 5.15, 3.21], "O81": [9.19, 2.9, 4.52], "O82": [7.48, 9.91, 1.35], "O83": [4.47, 4.18, 2.79], "O84": [6.51, 6.32, 10.75], "O85": [10.36, 9.87, 9.31], "O86": [1.48, 6.78, 8.87], "O87": [7.29, 10.44, 10.52], "O88": [0.49, 1.96, 10.84], "O89": [10.61, 8.47, 3.05], "O90": [1.66, 9.57, 5.23], "O91": [8.7, 2.83, 9.94], "O92": [10.01, 1.5, 6.92], "O93": [2.48, 7.03, 11.57], "O94": [4.65, 10.42, 1.75], "O95": [8.7, 7.77, 9.56], "O96": [3.88, 4.6, 8.82], "O97": [0.07, 7.25, 6.17], "O98": [4.83, 4.97, 5.63], "O99": [0.63, 4.86, 10.64], "O100": [8.22, 4.0, 6.88], "O101": [8.39, 7.03, 1.53], "O102": [3.68, 6.97, 4.21], "O103": [1.99, 5.31, 6.94], "O104": [1.78, 2.51, 6.96], "Ga105": [1.14, 11.13, 10.22]}}, "gap_in_hse06_ev": 5.2, "gap_in_r2scan_ev": 4.15, "levels": [{"charges": "+1/0", "above_valence_edge_in_hse06_ev": 0.64, "below_conduction_edge_in_hse06_ev": 4.56, "above_valence_edge_in_r2scan_ev": -0.07, "notes_on_hse06": ["Here the spin changes on the atoms beside the Ga, and hardly on the Ga itself."]}, {"charges": "0/−1", "above_valence_edge_in_hse06_ev": 3.94, "below_conduction_edge_in_hse06_ev": 1.26, "above_valence_edge_in_r2scan_ev": 3.16}, {"charges": "−1/−2", "above_valence_edge_in_hse06_ev": 3.35, "below_conduction_edge_in_hse06_ev": 1.85, "above_valence_edge_in_r2scan_ev": 2.57}, {"charges": "0/−2", "above_valence_edge_in_hse06_ev": 3.65, "below_conduction_edge_in_hse06_ev": 1.56, "above_valence_edge_in_r2scan_ev": 2.87}], "vertical_levels": [{"from_charge": "+1", "to_charge": "0", "above_valence_edge_in_hse06_ev": 2.34, "below_conduction_edge_in_hse06_ev": 2.86}, {"from_charge": "−1", "to_charge": "0", "above_valence_edge_in_hse06_ev": 1.47, "below_conduction_edge_in_hse06_ev": 3.73}, {"from_charge": "−1", "to_charge": "−2", "above_valence_edge_in_hse06_ev": 4.8, "below_conduction_edge_in_hse06_ev": 0.41}, {"from_charge": "−2", "to_charge": "−1", "above_valence_edge_in_hse06_ev": 1.86, "below_conduction_edge_in_hse06_ev": 3.34}], "u_by_charge_in_hse06_ev": {"−1": -0.59}, "states_in_hse06": [{"charge": "+1", "unpaired_electrons": 1, "carriers": "on or beside the defect", "lowest_of_the_charges_tried_at_fermi_levels": "below 0.64 eV", "formation_energy_in_r2scan_ev": 4.36, "correction_included_in_hse06_ev": -0.08, "bonds_of_the_added_Ga": "O at 1.81, O at 1.83, O at 1.86, O at 1.93 Å", "atoms_with_most_spin": [{"atom": "O88", "spin": 0.91, "from_the_added_atom_angstrom": 1.9, "bonds": "Ga at 1.93, La at 2.78, La at 2.99 Å"}], "other_minima": [{"uncorrected_energy_over_this_in_hse06_ev": -0.31, "unpaired_electrons": 1, "carriers": "some trapped elsewhere in the film"}], "unpaired_electrons_tried_in_either_method": [1], "starts": {"HSE06": 3, "r²SCAN": 11}, "largest_force_ev_per_angstrom": 0.021, "relaxed_positions_of_atoms_that_moved_over_0.15_angstrom": {"Al1": [10.01, 8.44, 10.52], "Al7": [3.11, 6.24, 8.26], "Al10": [7.15, 2.56, 9.95], "Al13": [3.97, 8.21, -1.32], "Al20": [3.05, 1.46, 7.55], "Al21": [5.21, 5.09, 10.18], "La24": [2.6, 3.22, 10.5], "La33": [9.13, 0.48, 8.93], "La36": [10.44, 3.6, 11.52], "La38": [0.37, 10.27, 2.22], "O44": [4.33, 4.31, 11.46], "O49": [4.55, 1.61, 6.64], "O50": [6.46, 4.07, 9.41], "O53": [5.6, 7.73, 2.09], "O55": [6.25, 1.94, 11.29], "O56": [4.01, 7.53, 9.24], "O58": [6.84, 1.47, 8.58], "O63": [1.87, 10.8, 0.36], "O64": [2.49, 9.7, 10.01], "O67": [3.59, 1.64, 9.22], "O68": [1.96, 11.25, 7.49], "O69": [3.75, 1.83, 0.63], "O73": [-0.21, 7.24, 11.5], "O75": [3.64, 7.08, 6.76], "O76": [9.8, 0.3, 0.34], "O85": [10.68, 9.75, 9.5], "O88": [0.65, 1.24, 10.34], "O91": [8.89, 2.74, 9.98], "O94": [4.53, 10.37, 1.66], "O96": [4.02, 4.86, 8.86], "O99": [0.75, 4.69, 10.68], "Ga105": [1.03, 10.62, 10.56]}}, {"charge": "0", "unpaired_electrons": 0, "lowest_of_the_charges_tried_at_fermi_levels": "above 0.64 eV and below 3.65 eV", "formation_energy_in_r2scan_ev": 4.29, "bonds_of_the_added_Ga": "O at 1.84, O at 1.85, O at 1.88, O at 1.91 Å", "unpaired_electrons_tried_in_either_method": [0], "starts": {"HSE06": 2, "r²SCAN": 13}, "largest_force_ev_per_angstrom": 0.023, "relaxed_positions_of_atoms_that_moved_over_0.15_angstrom": {"Al1": [10.03, 8.43, 10.54], "Al7": [3.11, 6.25, 8.29], "Al8": [7.37, 5.79, 12.11], "Al10": [7.22, 2.53, 9.89], "Al12": [1.06, 6.38, 10.66], "Al13": [3.89, 8.26, -1.27], "Al16": [6.83, 6.35, 2.21], "Al17": [8.68, 10.08, 0.15], "Al18": [3.4, 0.06, 1.14], "Al20": [3.13, 1.43, 7.36], "Al21": [5.17, 4.97, 10.19], "La23": [3.11, 9.27, 7.67], "La24": [2.47, 2.96, 10.31], "La28": [5.12, 0.23, 10.3], "La32": [6.31, -0.05, 6.6], "La33": [9.32, 0.53, 8.93], "La34": [5.9, 2.76, 1.07], "La38": [0.42, 10.2, 2.29], "O43": [7.98, 10.14, 7.81], "O44": [4.25, 4.12, 11.39], "O45": [10.07, 8.9, 0.13], "O47": [5.33, 9.0, -0.51], "O49": [4.62, 1.63, 6.46], "O50": [6.49, 4.03, 9.4], "O53": [5.58, 7.58, 2.02], "O55": [6.41, 1.93, 11.29], "O56": [3.95, 7.56, 9.31], "O58": [6.88, 1.47, 8.52], "O61": [2.53, 0.57, 2.6], "O63": [1.97, 10.42, 0.49], "O64": [2.43, 9.77, 10.02], "O67": [3.69, 1.59, 9.02], "O68": [2.12, 11.21, 7.13], "O69": [4.11, 1.31, 0.14], "O70": [6.84, 4.87, 1.21], "O73": [-0.24, 7.18, 11.48], "O74": [1.61, 7.94, 2.34], "O76": [9.8, 0.25, 0.38], "O79": [9.5, 5.05, -0.4], "O82": [7.44, 9.77, 1.4], "O84": [6.35, 6.22, 10.73], "O85": [10.69, 9.77, 9.55], "O88": [0.63, 1.31, 10.44], "O89": [10.39, 8.4, 3.09], "O90": [1.37, 9.75, 4.73], "O91": [8.95, 2.74, 9.89], "O94": [4.55, 10.19, 1.87], "O96": [4.06, 4.87, 8.81], "O99": [0.78, 4.64, 10.66], "O101": [8.3, 6.88, 1.39], "Ga105": [1.0, 10.77, 10.7]}}, {"charge": "−1", "unpaired_electrons": 1, "carriers": "on or beside the defect", "formation_energy_in_r2scan_ev": 7.45, "correction_included_in_hse06_ev": 0.27, "bonds_of_the_added_Ga": "O at 1.84, O at 1.85, O at 1.92 Å", "atoms_with_most_spin": [{"atom": "Ga105", "spin": 0.57}], "unpaired_electrons_tried_in_either_method": [1], "starts": {"HSE06": 1, "r²SCAN": 16}, "largest_force_ev_per_angstrom": 0.036, "relaxed_positions_of_atoms_that_moved_over_0.15_angstrom": {"Al4": [5.79, 9.1, 1.17], "Al10": [7.27, 2.56, 9.94], "Al13": [3.97, 8.17, -1.3], "Al16": [6.83, 6.35, 2.26], "Al17": [8.67, 10.09, 0.14], "Al18": [3.41, 0.08, 1.12], "Al20": [3.05, 1.48, 7.54], "Al21": [5.21, 5.02, 10.2], "La22": [3.12, 6.34, 1.92], "La23": [3.05, 9.25, 7.63], "La24": [2.51, 3.05, 10.73], "La28": [5.11, 0.29, 10.33], "La33": [9.11, 0.44, 8.9], "La34": [6.0, 2.76, 1.14], "La36": [10.55, 3.61, 11.56], "La39": [2.21, 2.95, 2.81], "O44": [4.34, 4.19, 11.44], "O45": [10.06, 8.92, 0.1], "O46": [1.22, 5.07, 1.79], "O49": [4.57, 1.67, 6.67], "O50": [6.54, 4.07, 9.46], "O53": [5.59, 7.58, 2.04], "O55": [6.47, 1.95, 11.33], "O56": [4.03, 7.5, 9.26], "O58": [6.86, 1.49, 8.58], "O61": [2.57, 0.41, 2.66], "O63": [1.94, 10.6, 0.35], "O64": [2.41, 9.56, 9.97], "O67": [3.54, 1.63, 9.22], "O68": [2.05, 11.23, 7.37], "O69": [4.36, 1.23, 0.21], "O70": [6.9, 4.91, 1.22], "O71": [7.91, 1.69, 2.34], "O72": [4.97, 10.14, 8.51], "O73": [-0.19, 7.28, 11.42], "O75": [3.64, 7.08, 6.76], "O76": [9.79, 0.25, 0.41], "O84": [6.35, 6.3, 10.73], "O85": [10.62, 9.79, 9.49], "O88": [1.21, 2.6, 12.61], "O90": [1.47, 9.73, 5.02], "O91": [9.01, 2.7, 9.91], "O94": [4.5, 10.12, 1.82], "O96": [4.15, 4.87, 8.79], "O99": [0.78, 4.7, 10.61], "Ga105": [1.05, 10.67, 10.53]}}, {"charge": "−2", "unpaired_electrons": 0, "carriers": "on or beside the defect", "lowest_of_the_charges_tried_at_fermi_levels": "above 3.65 eV", "formation_energy_in_r2scan_ev": 10.02, "correction_included_in_hse06_ev": 0.74, "bonds_of_the_added_Ga": "O at 1.95, O at 1.98, O at 2.17, La at 3.49 Å", "unpaired_electrons_tried_in_either_method": [0, 2], "starts": {"HSE06": 1, "r²SCAN": 22}, "largest_force_ev_per_angstrom": 0.014, "relaxed_positions_of_atoms_that_moved_over_0.15_angstrom": {"Al1": [10.0, 8.43, 10.5], "Al4": [5.79, 9.09, 1.19], "Al8": [7.36, 5.86, 12.12], "Al10": [7.3, 2.52, 9.94], "Al12": [1.09, 6.41, 10.63], "Al13": [3.92, 8.21, -1.25], "Al16": [6.82, 6.33, 2.24], "Al17": [8.67, 10.06, 0.16], "Al18": [3.4, 0.04, 1.12], "Al20": [3.14, 1.5, 7.44], "Al21": [5.21, 4.97, 10.2], "La22": [3.09, 6.36, 1.96], "La23": [2.98, 9.24, 7.77], "La24": [2.47, 2.94, 10.66], "La28": [5.13, 0.26, 10.31], "La31": [3.39, 9.39, 3.87], "La33": [9.21, 0.43, 8.88], "La34": [5.97, 2.73, 1.12], "La35": [8.49, 9.79, 3.76], "La36": [10.58, 3.59, 11.55], "La39": [2.25, 2.95, 2.82], "O44": [4.32, 4.1, 11.41], "O45": [10.06, 8.89, 0.1], "O46": [1.19, 5.06, 1.79], "O49": [4.64, 1.73, 6.57], "O50": [6.56, 4.03, 9.47], "O52": [10.29, 0.19, 3.06], "O53": [5.58, 7.54, 2.02], "O55": [6.49, 1.92, 11.34], "O56": [4.0, 7.51, 9.33], "O57": [7.66, 0.38, 4.79], "O58": [6.89, 1.46, 8.58], "O61": [2.63, 0.45, 2.68], "O62": [4.97, 9.48, 5.56], "O63": [1.93, 10.53, 0.41], "O64": [2.39, 9.63, 10.02], "O67": [3.65, 1.64, 9.11], "O68": [2.23, 11.24, 7.12], "O69": [4.37, 1.16, 0.17], "O70": [6.88, 4.87, 1.23], "O71": [7.9, 1.69, 2.34], "O73": [-0.24, 7.21, 11.41], "O75": [3.64, 7.12, 6.8], "O76": [9.78, 0.22, 0.43], "O79": [9.47, 5.17, -0.41], "O82": [7.42, 9.76, 1.41], "O84": [6.32, 6.26, 10.75], "O85": [10.54, 9.7, 9.39], "O88": [1.27, 2.62, 12.63], "O89": [10.39, 8.44, 3.11], "O90": [1.36, 9.8, 4.83], "O91": [9.03, 2.67, 9.92], "O94": [4.51, 10.1, 1.86], "O96": [4.17, 4.88, 8.77], "O99": [0.81, 4.68, 10.59], "O101": [8.27, 6.92, 1.43], "Ga105": [1.02, 10.97, 10.51]}}]}